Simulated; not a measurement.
{"formula": "Mn2Sb2O7", "space_group": "Fd-3m", "property": "Mössbauer parameters", "of": {"nucleus": "121Sb"}, "method": {"name": "r²SCAN", "program": "dft", "known_error": "In our tests its isomer shifts missed 16 measured ones by 0.5 mm/s on average, and its quadrupole couplings missed 83 measured ones of various elements, three of them Sb's, by 10% in the median."}, "notes": ["Those differ slightly, which adds to the error of any difference between the runs, and can by itself fail a check.", "The parameters are for atoms at rest. Velocities are for the γ ray of 37.13 keV. They are calculated without the U, on the structure and in the magnetic order that r²SCAN+U gave. The coupling is eQVzz, for the ground level's tabulated quadrupole moment Q of −543 mb (Stone, IAEA, INDC(NDS)-0833, 2021).", "The hyperfine field rests on the calculated magnetic order, leaves out its orbital and dipolar parts, and isn't given as a value. At Sb in Pd₂MnSb it was 15% too large (Phys. Rev. C 13, OSTI 7362589).", "The isomer shift is against InSb, from the density at the nucleus by a straight line that is fitted to the measured shifts of 16 sites. In our tests that line put InSb itself at +0.47 mm/s, and not at zero. How well it ranks similar crystals hasn't been tested.", "Spin–orbit coupling is left out, which can move the gradients at and beside Sb. In our tests it moved some heavy elements' by next to nothing, and Bi's in Bi₂Se₃ by over half.", "The gradients are those of the magnetic state, whose order, uneven filling of the orbitals or slight distortion can give a site a gradient or an asymmetry that the structure's symmetry forbids.", "The remaining notes are on the crystal's structure and ground state.", "A real form can lie above another if it is made at high pressure or temperature. DFT can also misrank two forms, as r²SCAN puts rutile above anatase, and hcp Co above bcc.", "In our tests on oxides of divalent Mn or Ni, the gap in r²SCAN with a U was mostly too narrow, by up to 1.8 eV.", "r²SCAN+U can choose the wrong magnetic order, or give one to a crystal that really has none."], "caution": "The crystal's structure or ground state is in some doubt; see the notes after the results.", "structure": {"origin_choice": 2, "cell": {"a": 10.164}, "sites": [["Mn", "16c", 0, 0, 0], ["Sb", "16d", 0.5, 0.5, 0.5], ["O", "8a", 0.125, 0.125, 0.125], ["O", "48f", 0.4235, 0.125, 0.125]], "relaxed_in": "r²SCAN+U (U = 1.7 eV on Mn)", "starting_structure": "a calculated one from the Materials Project"}, "values": {"sites": {"Sb": {"isomer_shift_mm_per_s": 8.9, "quadrupole_coupling_mm_per_s": -0.2, "Vzz_1e21_V_per_m2": 0.45, "asymmetry": 0.01, "Vzz_axis": "along ⟨111⟩", "contact_hyperfine_field_T": null}}}, "ground_state": {"method": "r²SCAN+U", "program": "dft", "energy_above_hull_meV_per_atom": 33, "magnetic_order": "antiferromagnetic"}, "notes_on_the_results": {"notes": ["At Sb the calculation gives a contact hyperfine field of size 0.6 T.", "By Löwdin's projections, Sb's valence shell holds 0.95 s and 1.78 p electrons, of which the p orbital along the axis of Vzz holds 0.60 electrons, and the two across it 0.59 each on average. These counts move charge from anions to cations, so they compare only between sites with like neighbours, and to about 0.03 electron. In our tests an imbalance of under 0.2 electron followed the gradient poorly. In a few test crystals an s electron was worth about −19 mm/s of shift, and a p electron +1.", "The remaining notes are on the crystal's structure and ground state.", "Another structure of this formula, a measured one (COD 8104321) in space group P3_121, lies 12 meV per atom below the crystal."]}, "run_times": {"this_property": ["r²SCAN single point, 2 runs (44 atoms, spin-polarised): 31 s (72 k-points) and 35 s (36 k-points) on 16 vCPUs (AMD EPYC).", "r²SCAN single point with electric field gradients (44 atoms, 72 k-points, spin-polarised): 83 s on 16 vCPUs (AMD EPYC).", "r²SCAN single point (44 atoms, 72 k-points, spin-polarised): 1.7 min on 16 vCPUs (AMD EPYC).", "Together these used 67 vCPU-minutes."]}}